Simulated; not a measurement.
{"formula": "SrCu5", "space_group": "F-43m", "property": "optical response and colour of a metal", "method": {"name": "r²SCAN", "program": "dft", "known_error": "In our tests on 21 metals, its reflectance near 633 nm missed the measured one by 4 percentage points in the median, but by 19 to 28 in copper, TiN and AuAl₂, and in an earlier test by 38 in VN."}, "notes": ["The spectrum is that of independent particles, without local fields or spin–orbit coupling. The free electrons' damping isn't calculated, but taken as 0.1 eV. The transitions between bands are smeared by 0.1 eV, and their lifetimes, which would smooth peaks and dips, are left out.", "A reflectance is a flat surface's at normal incidence, and the colour is that of its mirror reflection in daylight. They and ε are means over polarisations. The film is free-standing and has that mean ε, and the sunlight is AM1.5G. The sphere is far smaller than the wavelength, and a value for a range is a mean over photon energy.", "r²SCAN puts the filled d bands of Cu too high, so any transitions from them begin too low, in a true metal by some tenths of an eV.", "The lowest plasmon is taken as the first energy at which ε₁ rises through zero with an ε₂ under 2, or under 5 if that zero is sharp. The strongest peak of energy loss can lie far higher. Over 8 eV ε₁ often grazes zero, so the plasmon can be many eV wide, and another zero could have counted. Its energy hasn't been tested against measurement."], "caution": "The crystal's structure or ground state is in some doubt; see the notes after the results.", "structure": {"cell": {"a": 7.155}, "sites": [["Sr", "4a", 0, 0, 0], ["Cu", "4c", 0.25, 0.25, 0.25], ["Cu", "16e", 0.623, 0.623, 0.623]], "relaxed_in": "r²SCAN", "starting_structure": "a guess, made by putting other elements into a known structure and scaling its cell"}, "values": {"unscreened_plasma_energy_of_free_electrons_eV": 4.47, "lowest_plasmon_eV": 9.34, "interband_onset_eV": null, "reflectance_percent": {"450 nm": 56, "550 nm": 58, "633 nm": 57, "650 nm": 60}, "permittivity_at_633_nm": {"ε1": -5.6, "ε2": 13}, "interband_ε2": {"0.5 eV": 65, "0.75 eV": 42, "1 eV": 34, "1.25 eV": 34, "1.5 eV": 22, "2 eV": 13, "3 eV": 8.5, "5 eV": 5.2}, "plasmonic_quality_−ε1/ε2_at_633_nm": 0.44, "colour_CIELAB": {"L*": 80, "a*": 0, "b*": 1, "C*": 1}, "sunlight_absorbed_by_an_opaque_piece_percent": 34, "daylight_through_a_10_nm_film_percent": 31, "absorption_of_a_small_sphere_in_water_um2_per_um3": {"400 to 700 nm": 23, "700 to 1350 nm": 4.7}, "mean_interband_ε2_from_800_to_2500_nm": 37}, "ground_state": {"method": "r²SCAN", "program": "dft", "energy_above_hull_meV_per_atom": 140, "magnetic_order": "none"}, "notes_on_the_results": {"notes": ["The mean ε₁ first rises through zero at 4.45 eV, but with an ε₂ of 5.5 that is too damped to count as a plasmon. The lowest zero that is sharp, or has little loss, is the plasmon at 9.34 eV.", "Up to 8 eV, the mean ε₂ of the transitions between bands has local peaks of 6.8 at 4.6 eV and 4.7 at 6.6 eV. It is already over 1 at 0.3 eV, the lowest energy that is looked at, so no onset is given. A clear window, in which it stays under 1 just above the plasmon, is looked for only where the plasmon lies under 5 eV.", "Between 0.5 and 5 eV, a small sphere of it in water absorbs with its most prominent peak at 3.64 eV, where its cross-section for each volume is 73 μm² per μm³ and ε is −2.5 + 5.2i. By 5 eV that cross-section has risen further, to 92. The sphere's plasmon needs ε₁ near −3.5 and a small ε₂.", "The remaining notes are on the crystal's structure and ground state.", "Another structure of this formula, a measured one (COD 1524108) in space group P6/mmm, lies 139 meV per atom below the crystal."]}, "run_times": {"this_property": ["r²SCAN single point with independent-particle optics (6 atoms, 9×9×9 k-mesh, 88 bands, k·p interpolation between the k-points): 50 s on 4 vCPUs (Intel Xeon)."]}}